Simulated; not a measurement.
{"formula": "AgBrCl", "space_group": "Cm", "property": "magnetic ground state among collinear orders", "method": {"name": "r²SCAN+rVV10", "program": "dft", "known_error": "On oxides and halides that come out as metals without a U in our tests, it told rightly whether a magnet has a net moment or is an antiferromagnet in 25 of 44, and gave moments to 32 of 38 that have no magnetic order. Its competing phases and elements may have used any of our builds. Put on one zero, their energies agreed within 0.13 meV per atom in nine of ten, but about one magnetic run in fifty ended in another state."}, "notes": ["The moments are spins alone, and a site's is that within a sphere whose radius is about 0.4 of its atom's shortest bond.", "Without a U, r²SCAN+rVV10 can turn an insulating oxide or halide with moments into a metal.", "r²SCAN+rVV10 can give a metal moments that are too large, or that the real one lacks, and can choose the wrong order."], "caution": "Some of these results are doubtful; see the notes after them.", "structure": {"cell": {"a": 7.233, "b": 3.67, "c": 6.795, "beta": 121.96}, "sites": [["Ag", "2a", 0, 0, 0], ["Br", "2a", 0.512, 0, 0.2752], ["Cl", "2a", 0.502, 0, 0.7546]], "relaxed_in": "r²SCAN+rVV10", "starting_structure": "a calculated one from the Open Quantum Materials Database"}, "values": {"magnetic_order": "antiferromagnetic", "kind_of_order_is_decided_in_this_method": true, "net_moment_μB_per_formula_unit": 0.0, "site_moments_μB": {"Ag": [0.29, -0.29], "Br": [0.24, -0.24], "Cl": [0.18, -0.18]}, "list_of_orders": [{"order": "the ground state's order (spins opposed in all of the Ag–Ag pairs at 4.07 Å and none at 6.01 Å)", "energy_meV_per_magnetic_atom": -13.9}, {"order": "spins opposed in none of the Ag–Ag pairs at 4.07 Å and all at 6.01 Å", "energy_meV_per_magnetic_atom": -13.6}, {"order": "no moments", "energy_meV_per_magnetic_atom": 0}]}, "ground_state": {"method": "r²SCAN+rVV10", "program": "dft", "energy_above_hull_meV_per_atom": 31}, "notes_on_the_results": {"notes": ["By their coarse meshes of k-points, the list's energies can be several meV off.", "Spins are parallel out to 3.67 Å, and opposed in all of the Ag–Ag pairs at 4.06 Å.", "This is the lowest state found from 11 collinear starts. The list's distances and energies, per Ag, are from rougher runs with fewer k-points, on the structure relaxed from parallel spins. With the two compared states relaxed and with the full k-points, this state lies 15.2 meV per Ag below the state without moments."]}}